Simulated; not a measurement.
{"series": "Core levels after adsorption of the hydrides of C, N, O and F on bare GaAs(110)", "what_changes": "the element", "about": "These values are gathered from the members' own records, and the series may have further members that aren't given here. A pair of members is compared in the methods that have both. The methods disagree on it if two put it in opposite orders, each by more than any stated margin, and it's otherwise too close to tell if one is within that margin. Signs are counted likewise. A percentage is null where the mean size is within the margin. Agreement between methods doesn't show that they're right.", "quantities": [{"quantity": "shift of the named atom's line from the free molecule's, in eV", "methods_and_checks": ["Plane-wave PAW DFT in VASP 6.6.1, as the difference of total energies with and without a core hole, corrected on a surface for the hole's periodic images. Each functional takes the same structure, which r²SCAN+rVV10 in our DFT code relaxed, mostly from a learned potential's proposal. Each element's binding energies are tied to one measured line, so the functionals' agreement on their size shows little, and it's their changes between members that test them. The runs have a frozen core, and on our test molecules r²SCAN's 2p shifts of Al, Si, P and S were on average 6 to 7% larger than all-electron PySCF's, by up to 0.6 eV, and some metals' were off by as large a share or more. A small shift whose initial- and final-state parts nearly cancel can be off by a larger one. A member with unlike atoms of an element gives the sort that its note names. Unless the quantity names an element, that atom can be of another element from one member to the next, as the one that binds comes first. Outside metals each face has its own zero, its vacuum level, so a change of binding energy between faces includes that of their potentials, and spectra wouldn't show it as it stands. Members can differ in their site and coverage, and their own records have the known errors."], "members": [{"member": "NH3", "note": "1s of N in NH3, bonded to 3 H, and to Ga of the surface; counted from free NH3's N bonded to 3 H; its sort is unchecked against measurements", "r²SCAN": -0.12, "HSE06": -0.12, "PBEsol": -0.26}, {"member": "H2O", "note": "1s of O in H2O, bonded to 2 H, and to Ga of the surface; counted from free H2O's O bonded to 2 H; its sort is unchecked against measurements", "r²SCAN": -1.31, "HSE06": -1.33, "PBEsol": -1.49}], "agreement": {"margin": 0.1, "all methods": {"on_each_member's_sign": {"agree": 2, "disagree": 0}, "on_each_pair's_order": {"agree": 1, "disagree": 0}}, "HSE06 against r²SCAN": {"on_each_member's_sign": {"agree": 2, "disagree": 0}, "on_each_pair's_order": {"agree": 1, "disagree": 0}, "mean_difference": -0.01, "mean_absolute_difference_as_percent_of_the_mean_size": 1.4, "mean_absolute_difference_in_changes_between_members_as_percent_of_their_mean_size": 1.7}, "PBEsol against r²SCAN": {"on_each_member's_sign": {"agree": 2, "disagree": 0}, "on_each_pair's_order": {"agree": 1, "disagree": 0}, "mean_difference": -0.16, "mean_absolute_difference_as_percent_of_the_mean_size": 22.4, "mean_absolute_difference_in_changes_between_members_as_percent_of_their_mean_size": 3.4}}}, {"quantity": "shift from the substrate's own line, of a surface atom that the species has changed, in eV", "methods_and_checks": ["Plane-wave PAW DFT in VASP 6.6.1, as the difference of total energies with and without a core hole, corrected on a surface for the hole's periodic images. Each functional takes the same structure, which r²SCAN+rVV10 in our DFT code relaxed, mostly from a learned potential's proposal. Each element's binding energies are tied to one measured line, so the functionals' agreement on their size shows little, and it's their changes between members that test them. The runs have a frozen core, and on our test molecules r²SCAN's 2p shifts of Al, Si, P and S were on average 6 to 7% larger than all-electron PySCF's, by up to 0.6 eV, and some metals' were off by as large a share or more. A small shift whose initial- and final-state parts nearly cancel can be off by a larger one. A member with unlike atoms of an element gives the sort that its note names. Unless the quantity names an element, that atom can be of another element from one member to the next, as the one that binds comes first. Outside metals each face has its own zero, its vacuum level, so a change of binding energy between faces includes that of their potentials, and spectra wouldn't show it as it stands. Members can differ in their site and coverage, and their own records have the known errors."], "members": [{"member": "NH3", "note": "2p3/2 of surface Ga bonded to 3 As, and to N of the species; its sort is unchecked against measurements", "r²SCAN": 0.08, "HSE06": 0.08, "PBEsol": 0.08}, {"member": "H2O", "note": "2p3/2 of surface Ga bonded to 3 As, and to O of the species; its sort is unchecked against measurements", "r²SCAN": 0.21, "HSE06": 0.22, "PBEsol": 0.19}], "agreement": {"margin": 0.1, "all methods": {"on_each_member's_sign": {"agree": 1, "disagree": 0, "too_close_to_tell": 1}, "on_each_pair's_order": {"agree": 1, "disagree": 0}}, "HSE06 against r²SCAN": {"on_each_member's_sign": {"agree": 1, "disagree": 0, "too_close_to_tell": 1}, "on_each_pair's_order": {"agree": 1, "disagree": 0}, "mean_difference": 0.005, "mean_absolute_difference_as_percent_of_the_mean_size": 3.4, "mean_absolute_difference_in_changes_between_members_as_percent_of_their_mean_size": 7.7}, "PBEsol against r²SCAN": {"on_each_member's_sign": {"agree": 1, "disagree": 0, "too_close_to_tell": 1}, "on_each_pair's_order": {"agree": 1, "disagree": 0}, "mean_difference": -0.01, "mean_absolute_difference_as_percent_of_the_mean_size": 6.9, "mean_absolute_difference_in_changes_between_members_as_percent_of_their_mean_size": 15.4}}}]}